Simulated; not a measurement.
{"material": "amorphous Ga₃₉Sn₃₂In₂₉ oxide", "nominal_atomic_percent": {"Ga": 14.66, "In": 10.9, "O": 62.41, "Sn": 12.03}, "how_its_cells_were_made": "The learned potential PET-MAD-S 1.6 cooled 6 melts of about 102 atoms (starting temperature 3300 to 3500 K) at 72 to 77 K/ps, with its pressure corrected to DFT's, to 45% of their starting temperature, and then to 300 K in a few ps. VASP, in r²SCAN+rVV10 without spin, then relaxed each glass's atoms and volume at 0 K. Springs kept the hot anions from pairing. So fast a quench leaves more disorder than a real glass has, and the composition may really crystallise or unmix.", "cell": "Number 6 of 6. One cell's values scatter about the glass's.", "atoms_in_the_cell": {"Ga": 15, "In": 11, "O": 63, "Sn": 12}, "structure": {"method": "A learned potential's quench, last relaxed in r²SCAN+rVV10 by our DFT code.", "cubic_cell_side_angstrom": 10.791, "positions_angstrom": {"Ga": [[0.58, 1.64, 7.49], [2.77, 9.99, 6.68], [8.9, 3.65, 7.17], [1.74, 0.25, 10.34], [5.73, 3.83, 8.21], [8.73, 2.98, 9.89], [9.98, 2.98, 4.16], [8.38, 5.43, 2.94], [6.81, 3.56, 5.25], [5.69, 6.39, 6.48], [1.97, 3.99, 5.35], [3.81, 5.78, 10.79], [8.64, 6.61, 6.12], [10.37, 5.57, 8.87], [1.22, 1.68, 2.3]], "In": [[2.25, 7.38, 4.79], [7.81, 9.53, 6.98], [1.35, 3.47, 10.04], [5.16, 0.86, 7.39], [4.64, 5.25, 3.22], [6.79, 0.25, 10.36], [9.39, 0.18, 1.35], [4.92, 8.72, 9.09], [7.32, 0.04, 4.07], [10.54, 10.29, 4.81], [6.16, 8.2, 1.52]], "O": [[2.13, 5.7, 5.99], [8.88, 6.68, 4.25], [5.04, 0.05, 3.34], [6.03, 10.14, 5.76], [8.94, 3.68, 2.77], [3.71, 10.26, 8.22], [4.51, 4.99, 7.27], [1.14, 9.58, 9.4], [3.26, 7.25, 9.69], [0.84, 10.6, 6.73], [10.77, 1.37, 3.67], [7.19, 7.56, 6.81], [2.21, 9.51, 0.87], [8.68, 6.23, 9.72], [6.6, 7.68, 10.16], [1.34, 3.32, 1.46], [9.36, 9.75, 3.11], [3.24, 1.05, 0.39], [2.71, 0.91, 3.0], [0.95, 2.72, 6.12], [1.48, 5.1, 8.62], [7.78, 6.66, 1.6], [10.35, 8.38, 0.83], [5.98, 2.68, 6.69], [3.56, 3.56, 4.46], [8.6, 1.28, 10.48], [4.23, 8.5, 2.57], [5.12, 9.7, 0.26], [10.19, 4.12, 10.08], [3.54, 0.95, 6.01], [5.21, 2.22, 9.15], [8.09, 1.21, 2.58], [9.68, 5.37, 7.13], [1.9, 6.14, 0.69], [0.69, 8.48, 3.96], [1.89, 8.11, 7.07], [8.73, 0.08, 5.66], [5.12, 6.18, 1.26], [1.57, 1.64, 9.06], [3.27, 4.03, 10.48], [9.76, 2.3, 8.08], [2.66, 5.97, 3.27], [9.75, 8.29, 6.29], [7.49, 3.81, 0.5], [8.66, 3.1, 5.43], [5.42, 5.05, 9.69], [0.47, 0.83, 0.85], [0.62, 4.2, 4.03], [4.51, 7.57, 7.38], [5.96, 1.45, 1.0], [7.93, 9.56, 0.65], [4.91, 6.82, 4.77], [3.22, 9.19, 5.07], [7.65, 3.79, 8.57], [0.11, 7.31, 9.23], [6.84, 8.82, 3.44], [6.69, 4.63, 3.49], [4.87, 3.45, 1.99], [10.25, 6.04, 2.17], [6.44, 10.28, 8.48], [6.18, 2.16, 4.13], [7.1, 5.17, 6.14], [9.14, 9.36, 8.72]], "Sn": [[6.97, 5.67, 10.72], [4.51, 2.59, 0.19], [1.42, 7.96, 10.7], [0.14, 8.82, 7.81], [1.17, 5.1, 2.3], [2.92, 6.28, 7.76], [5.09, 8.86, 4.42], [3.82, 10.32, 1.75], [9.91, 7.88, 2.87], [6.95, 2.84, 2.24], [8.76, 8.14, 10.26], [4.15, 1.66, 4.25]]}}, "density": {"method": "The volume that VASP's r²SCAN+rVV10 gave after the learned potential's quench.", "known_error": "It was 4% from the measured density (root mean square) in 45 oxide glasses and dense films.", "g_per_cm3": 6.26}, "thermal_conductivity": {"method": "Calculated by the harmonic theory of Allen and Feldman, in r²SCAN+rVV10 without spin, by our plane-wave PAW DFT code. That relaxed the cell's atoms again at its volume, to 0.003 eV/Å, and found its force constants by perturbation theory, at 500 eV and Γ. They were interpolated to 4×4×4 wavevectors, with the long-ranged forces of the Born charges. A mode's diffusivity sums its couplings to the others by the heat flux, and we gave that sum's delta function a Gaussian's standard deviation of 1.1 meV, which is four spacings of the lower half of the modes. The modes have Bose–Einstein statistics, and the structure is frozen at every temperature. Anharmonicity, the long free paths of sound waves, any electrons' heat and a film's interfaces are left out.", "known_error": "It usually reads low, and it failed its check on films. For about 55 bulk oxide glasses at room temperature, it gave a median 0.8 of the measured value, and 0.65 to 1.1 for eight in ten. About a quarter of those were measured as diffusivities, which we multiplied by our own heat capacities. For 19 oxide and nitride films the median was 0.8 too, but that range was 0.5 to 1.6, and it predicted the changes between one laboratory's films no better than assuming none. In–Zn and In–Ga–Zn oxides read 0.45 to 0.75, and no oxide of Hf or Zr could be checked. Other temperatures are nearly unchecked, and the cold values can be much lower still, as Si₃N₄'s was at 100 K.", "at_300_k_w_per_m_k": 0.826, "along_x_y_and_z_at_300_k_w_per_m_k": [0.796, 0.824, 0.859], "by_temperature_w_per_m_k": {"100 K": 0.446, "150 K": 0.595, "200 K": 0.7, "250 K": 0.774, "300 K": 0.826, "400 K": 0.89, "500 K": 0.926, "600 K": 0.947}}, "dielectric_response": {"method": "Perturbation theory in r²SCAN+rVV10 by our DFT code, on a shifted 2×2×2 mesh, with the ions' part from the harmonic modes at Γ. One soft mode can dominate that part in a cell.", "known_error": "These weren't themselves checked against measurements. In 356 oxide cells both constants were a median 2% above those of a method in VASP, whose static constant erred by about 25% against measured oxides. That one was 1.6 to 1.8 times too high for five of nine films with much La or Zr, and only 0.4 to 0.6 of the four highest measured constants, those of Nb₂O₅, SrTa₂O₆, LaLuO₃ and a bismuth borate.", "electronic_dielectric_constant": 4.08, "static_dielectric_constant": 13.5, "mean_born_charges_e": {"Ga": 3.07, "In": 3.33, "O": -2.07, "Sn": 4.0}}, "run_times": ["r²SCAN+rVV10 relaxation, perturbation theory with a field and Allen–Feldman sums in our DFT code (101 atoms): 790 s on 16 vCPUs (AMD EPYC)."]}